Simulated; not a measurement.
{"formula": "Fe3Ni", "space_group": "Immm", "property": "orbital make-up of the electronic states", "method": {"name": "r²SCAN, with Löwdin's projections of the states", "program": "our DFT code", "known_error": "In our tests on 61 crystals, our DFT code and VASP agreed within 0.05 eV on a centre and 1 point on a share nine times in ten, but another choice of orbitals often changes a share by 10 to 60% of itself, and typically moves a centre by 0.1 eV, or by 0.3 for an early metal's d and 0.7 for a metal's p."}, "notes": ["Our DFT code projects the states on free atoms' orbitals, made orthogonal by Löwdin's method, and our own script averages over energy, so counts and shares are approximate.", "A shell's centre is the mean energy of the middle 80% of its filled states, over all its element's atoms, and its marks are the means around their 10% and 90% points. Its count includes its share of the bonds, so a formally empty shell has one too.", "Energies are from the Fermi level, and states are counted down to −12 eV. A shell may have gaps between its marks, so its centre is a mean and needn't be a level. Weight in a distant band can pull a mark far out, and the centre too.", "Densities of states are of both spins, and are converged to about 5%, except beside narrow peaks and in dips. Those at the Fermi level are averaged over about 0.1 eV, so beside a steep edge they take in its tail.", "The rest of the states lies in shells that aren't named, such as most elements' outer s, or in no orbital, as between the atoms. Most metals' empty p shells aren't projected on, so their neighbours' counts and shares take in part of that weight.", "The remaining notes are on the crystal's structure and ground state.", "r²SCAN puts the magnetic metals Cr, Fe and Co too low in energy beside many of their compounds, so one that has been made can seem unstable, most of all where that element is among its competing phases.", "r²SCAN can give a metal moments that are too large, or that the real one lacks, and can choose the wrong order."], "structure": {"cell": {"a": 2.894, "b": 3.997, "c": 8.012}, "sites": [["Fe", "2a", 0, 0, 0], ["Fe", "4j", 0.5, 0, 0.2491], ["Ni", "2c", 0.5, 0.5, 0]], "relaxed_in": "r²SCAN", "starting_structure": "a calculated one from the Alexandria database"}, "values": {"filled_shells": {"Fe 3d": {"electrons_per_atom": 6.7, "centre_eV": -2.85, "lower_mark_eV": -5.0, "upper_mark_eV": -1.0}, "Ni 3d": {"electrons_per_atom": 8.8, "centre_eV": -2.88, "lower_mark_eV": -4.6, "upper_mark_eV": -1.5}}, "states_at_the_fermi_level_per_eV_per_atom": 0.79, "mean_states_per_eV_per_atom_in_ranges_from_the_fermi_level": {"−1.5 to 0 eV": 0.9, "−0.3 to 0 eV": 0.7, "0 to 0.3 eV": 0.8, "0 to 1.5 eV": 0.8}, "shares_at_the_fermi_level_percent": {"Fe 3d": 55, "Ni 3d": 30, "the rest": 15}, "states_at_the_fermi_level_per_eV_per_atom_of_its_element": {"Fe 3d": 0.58, "Ni 3d": 0.96}}, "ground_state": {"method": "r²SCAN", "program": "our DFT code", "energy_above_hull_meV_per_atom": 30, "magnetic_order": "ferromagnetic"}, "notes_on_the_results": {"notes": ["Within 1.5 eV of the Fermi level the density of states, per eV and atom and averaged over about 0.1 eV, is highest (1.77) at −1.35 eV. Within 1.5 eV of the Fermi level it is lowest (0.46) at −0.40 eV."]}, "run_times": {"this_property": ["Our DFT code, r²SCAN single point with density of states (4 atoms, 13×13×13 k-mesh, 24×24×24 k-mesh for the density of states, spin-polarised): 86 s on 16 vCPUs (Intel Xeon)."]}}